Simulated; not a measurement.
{"formula": "Au2InGa2", "space_group": "P2_1/m", "property": "plasma frequency and Fermi velocity", "method": {"name": "r²SCAN", "program": "The DFT code and BoltzTraP2 26.3.1", "known_error": "In our tests on 28 metals, its plasma frequencies missed the measured ones by 13% in the median and were mostly too high, most of all in the magnets Fe and FeSn, at 1.7 and 2.6 times the measured."}, "notes": ["BoltzTraP2 interpolated the bands from 5865 irreducible k-points. The sums over the Fermi surface are at 300 K, without spin–orbit coupling. The plasma frequency is Drude's, unscreened. All electrons are taken to have one mean free path λ, which isn't calculated. Correlations that make electrons heavier are left out."], "caution": "The crystal's structure or ground state is in some doubt; see the notes after the results.", "values": {"plasma_frequency_eV": 5.71, "rms_fermi_velocity_1e5_m_per_s": 9.54, "resistivity_times_mean_free_path_1e-16_ohm_m2": 15.4, "lowest_plasma_frequency_eV": 4.78, "highest_plasma_frequency_eV": 6.61, "resistivity_times_mean_free_path_along_best_axis_1e-16_ohm_m2": 12.2, "resistivity_times_mean_free_path_along_worst_axis_1e-16_ohm_m2": 20.5}, "structure": {"cell": {"a": 5.139, "b": 4.393, "c": 8.918, "beta": 92.5}, "sites": [["Au", "2e", 0.1738, 0.25, 0.0389], ["Au", "2e", 0.2763, 0.25, 0.6385], ["In", "2e", 0.669, 0.25, 0.1676], ["Ga", "2e", 0.7841, 0.25, 0.5117], ["Ga", "2e", 0.7682, 0.25, 0.8018]], "relaxed_in": "r²SCAN", "starting_structure": "a calculated one from the Alexandria database"}, "ground_state": {"method": "r²SCAN", "program": "dft", "energy_above_hull_meV_per_atom": 91, "magnetic_order": "none"}, "notes_on_the_results": {"notes": ["The plasma frequency is 6.61 eV along b, 5.58 at 23° from the normal to the bc plane and 4.78 at 7° from [10−1], with a root mean square of 5.71. On their own k-mesh, these sums have 0.28 states per eV and atom at the Fermi level.", "The resistivity times λ is 12.2 × 10⁻¹⁶ Ω m² along b, 15.7 at 24° from the normal to the bc plane and 20.5 at 5° from [10−1], with a harmonic mean of 15.4.", "The remaining notes are on the crystal's structure and ground state.", "The crystal lies 91 meV per atom above another structure of this formula, one from the Materials Project in space group P6_3/mmc."]}, "run_times": {"this_property": ["r²SCAN single point with band energies, 14 runs (10 atoms, 252 k-points): from 17 s (bands at 116 k-points) to 57 s (bands at 1,173 k-points) on 16 vCPUs, summing to 8.9 min.", "BoltzTraP2, band interpolation and Boltzmann transport, 4 runs (10 atoms, 7 bands): from 10 s (302 irreducible k-points) to 33 s (2,100 irreducible k-points) on 4 vCPUs (AMD EPYC), summing to 67 s.", "BoltzTraP2, band interpolation and Boltzmann transport (10 atoms, 7 bands, 5,865 irreducible k-points): 95 s on 32 vCPUs (AMD EPYC).", "Together these used 3.3 vCPU-hours."]}}